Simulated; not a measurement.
{"formula": "MnAl2Se3S", "space_group": "P1", "property": "altermagnetism and spin splitting", "method": {"name": "r²SCAN", "program": "dft", "known_error": "Its classing of a given order agreed with a second analysis for all 137 antiferromagnets in our tests, so it is as sure as the calculated order and structure."}, "notes": ["In the calculated order, spins are parallel out to 5.63 Å, and opposed in all of the Mn–Mn pairs at 5.68 Å and in half at 6.63 Å. The real crystal's pattern can be another.", "The remaining notes are on the crystal's structure and ground state.", "r²SCAN can choose the wrong magnetic order, or give one to a crystal that really has none."], "caution": "The crystal's structure or ground state is in some doubt; see the notes after the results.", "structure": {"cell": {"a": 5.628, "b": 5.679, "c": 6.631, "alpha": 115.28, "beta": 114.29, "gamma": 90.54}, "sites": [["Mn", "1a", 0, 0, 0], ["Al", "1a", 0.2418, 0.7312, 0.4868], ["Al", "1a", 0.4846, 0.4861, 0.9951], ["Se", "1a", 0.1123, 0.5899, 0.7261], ["Se", "1a", 0.6003, 0.1188, 0.7272], ["Se", "1a", 0.8598, 0.8613, 0.2601], ["S", "1a", 0.3692, 0.389, 0.2463]], "relaxed_in": "r²SCAN", "starting_structure": "a calculated one from the Open Quantum Materials Database"}, "values": {"is_altermagnet": false, "largest_spin_moment_within_a_sphere_μB": 4.24}, "ground_state": {"method": "r²SCAN", "program": "dft", "energy_above_hull_meV_per_atom": 3, "magnetic_order": "antiferromagnetic"}, "notes_on_the_results": {"notes": ["It isn't an altermagnet, since a translation takes one spin's atoms to the other's, which makes the two spins' bands the same at every k-point. None of the orders that were searched is one.", "The remaining notes are on the crystal's structure and ground state.", "Without a U, the gap in r²SCAN of a compound with moments on an open d shell can be several times too narrow."]}}